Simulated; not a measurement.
{"material": "amorphous SiO₂/largely crystalline HfO₂ with an oxide layer of 50% Lu and 50% Tl", "family": "dipole layers between amorphous silica and largely crystalline hafnia", "design": {"dopant": "Tl", "codopant": "Lu", "share": 50}, "added_cations_1e14_per_cm2": {"Lu": 3.63, "Tl": 3.63}, "method": "Learned potentials made this structure. NEP89 quenched the two films, and PET-MAD relaxed them, and then, with every mass set to 25 u, melted the middle of the stack at 5000 K, held it at 3200 K for 4.5 ps, cooled it to 1400 K in 9 ps and then to 100 K, and relaxed it. r²SCAN at 500 eV (PAW, Γ point, dipole correction) then relaxed it for up to 12 steps, towards 0.12 eV/Å. Atoms tagged 0 stayed where the potentials put them, and those tagged 2 moved as one body. The undoped stacks' and crystalline oxides' values were calculated beforehand in the DFT code, with the same PAW files. A threshold shift is the vacuum step of a blank, which is the same stack with a layer of HfO₂, less this stack's.", "check_against_measurements": "This method missed its check: for six elements, differences between mean shifts were 0.32 V off, where 0.25 was allowed and predicting no change gives 0.44. That supports a large change's direction, and not its size. The other quantities are unchecked. No measured shift was compared for Lu. No measured shift was compared for Tl.", "limits": "There is no silicon channel, gate metal or fixed charge, and the layer was put at the interface by hand. The potentials have no explicit long-range electrostatics. PET-MAD's energies favour large dipoles more than r²SCAN's do, so it probably exaggerates differences between layers. The slab's free faces can set its gap. The melt's height is fixed by an assumed volume for each oxide, which the added thickness mostly repeats.", "note": "This is one small glass. Its step scatters from glass to glass by 0.6 to 1.2 V, depending on the layer, so only the mean of many is a prediction. A state's shares are as the DFT code divides it among the atoms, and another division would give other shares.", "zero_of_the_shifts": "The blank only adds HfO₂ to HfO₂, which should shift nothing, yet its vacuum step lies 0.26 ± 0.05 V from that of the stack with no layer, for an unknown cause. So the zero of these shifts is unsure by about that much, and those from the blank were mostly more negative than the measured ones.", "threshold_shift_of_all_cells_V": {"mean": -0.734, "standard_error": 0.084, "cells": 125, "mean_from_the_stack_with_no_layer": -0.454}, "r2SCAN": {"vacuum_step_hafnia_less_silica_eV": -1.755, "slab_gap_eV": 3.433, "highest_filled_state_shares": {"O": 0.67, "Si": 0.04, "Hf": 0.0, "Tl": 0.29, "Lu": 0.01}, "lowest_empty_state_shares": {"O": 0.39, "Si": 0.0, "Hf": 0.6, "Tl": 0.0, "Lu": 0.0}, "threshold_shift_V": 0.839, "largest_force_left_eV_per_angstrom": 0.064, "dopants": {"Lu": {"effective_coordination_number": 4.89, "oxygen_bond_angstrom": 2.174, "share_of_its_oxygens_on_Si": 0.5, "share_of_its_oxygens_on_Hf": 0.56}, "Tl": {"effective_coordination_number": 4.33, "oxygen_bond_angstrom": 2.734, "share_of_its_oxygens_on_Si": 0.85, "share_of_its_oxygens_on_Hf": 0.25}}, "Si_O_Si_bridges": 42, "oxygens_on_one_Si": 12, "O_O_bonds": 0}, "structure_from_the_learned_potentials": {"cell_angstrom": [10.5, 10.5, 30.0], "elements": "O O O O O O O O O O Si O O Si O Si O Si Si Si O O Si O Si Si O O O O O O O O O Si Si Si Si O O O O Si Si Si Si O O O O O O Si O Si Si Si O Si Si O O O Si O O O O O O O O O Hf O O Hf O O O O Hf Hf O Hf Hf O O O O O O O Hf Hf Hf O O O Hf O O O O Hf O O O O O Hf Hf O O O O Hf O O O Hf Hf O O Hf Hf O O O Hf O Hf O O Hf Hf O Hf O Hf O O O Tl Tl O O O O Lu Tl Lu O Tl Lu O Lu O O", "tags": "1111110101100110011011001100011111101000000011001010110101000101010000002122121222221111211211111221122111122212122222112121221122222111112122111111111111111111", "positions_angstrom": [[2.456, 5.561, 12.924], [5.046, 6.626, 13.133], [9.195, 9.752, 11.164], [1.035, 0.546, 10.642], [9.809, 3.457, 14.911], [9.81, 5.223, 11.658], [4.453, 9.65, 7.188], [2.704, 2.724, 14.065], [8.537, 1.467, 6.739], [8.528, 7.255, 10.742], [3.957, 5.529, 12.428], [7.376, 3.233, 5.426], [0.946, 4.693, 7.428], [3.7, 2.632, 12.787], [5.834, 0.194, 11.058], [6.876, 3.673, 9.35], [5.668, 2.308, 6.951], [5.725, 0.248, 12.69], [1.427, 2.165, 10.801], [7.638, 4.477, 6.467], [7.551, 4.708, 10.398], [6.988, 2.123, 9.841], [7.037, 1.801, 6.212], [3.736, 7.984, 9.247], [2.258, 2.617, 15.643], [10.258, 10.24, 10.002], [4.227, 7.091, 6.84], [0.634, 2.072, 7.02], [2.06, 8.692, 7.322], [7.044, 0.568, 13.488], [2.952, 2.274, 11.409], [4.072, 5.846, 10.826], [8.91, 0.897, 15.56], [10.376, 6.053, 14.717], [9.894, 8.043, 13.031], [10.15, 5.696, 7.452], [8.75, 8.336, 11.917], [1.544, 3.213, 7.758], [5.978, 0.838, 9.599], [6.539, 0.26, 5.835], [0.088, 8.867, 9.154], [5.784, 6.479, 8.817], [7.687, 3.846, 7.965], [4.573, 2.698, 8.077], [5.768, 7.978, 12.525], [4.784, 6.995, 9.96], [0.469, 8.68, 7.572], [9.09, 5.178, 6.327], [5.649, 7.913, 10.934], [5.279, 3.87, 8.992], [5.027, 9.301, 13.102], [10.352, 9.984, 6.796], [0.496, 2.808, 11.919], [9.944, 2.086, 15.784], [9.738, 0.863, 8.927], [9.924, 7.613, 14.633], [5.798, 6.813, 7.21], [8.906, 5.7, 10.451], [4.536, 1.378, 9.033], [9.944, 0.983, 7.326], [3.575, 8.362, 7.658], [7.35, 8.235, 12.778], [6.461, 5.6, 6.381], [1.833, 4.098, 16.054], [6.073, 9.755, 7.051], [4.642, 1.379, 13.14], [9.519, 5.755, 8.945], [6.605, 8.215, 6.899], [3.15, 3.108, 7.417], [6.627, 10.364, 8.467], [1.504, 2.949, 9.345], [10.481, 7.232, 7.055], [4.673, 1.384, 22.756], [2.868, 4.945, 20.859], [1.17, 8.105, 24.146], [1.168, 9.358, 22.563], [5.989, 6.974, 16.926], [6.419, 5.52, 23.045], [4.031, 2.374, 19.631], [1.173, 6.633, 22.758], [6.419, 4.145, 24.516], [8.166, 9.36, 22.563], [9.92, 5.522, 23.046], [4.672, 2.853, 24.147], [6.326, 10.24, 20.887], [1.015, 3.924, 20.412], [10.16, 1.266, 18.952], [9.681, 2.813, 20.202], [8.17, 6.636, 22.756], [3.046, 7.175, 17.434], [2.864, 0.038, 20.864], [1.173, 4.107, 22.566], [5.127, 7.857, 19.217], [6.494, 5.439, 20.864], [9.82, 6.717, 19.262], [1.214, 9.196, 20.489], [3.009, 1.204, 18.511], [2.922, 1.705, 24.573], [2.92, 4.146, 24.524], [9.956, 8.125, 20.701], [8.104, 4.049, 20.448], [9.915, 1.707, 24.573], [2.922, 6.957, 24.574], [6.121, 9.824, 16.434], [8.482, 7.872, 15.311], [1.473, 8.456, 17.12], [4.674, 5.235, 18.941], [6.42, 9.397, 24.521], [8.171, 1.388, 22.747], [4.67, 6.635, 22.754], [1.236, 10.254, 18.481], [9.918, 0.271, 23.046], [2.944, 6.438, 19.314], [6.419, 6.954, 24.573], [9.92, 6.956, 24.572], [4.676, 9.36, 22.561], [4.667, 4.108, 22.565], [2.92, 0.271, 23.046], [3.006, 7.921, 20.714], [1.113, 5.192, 18.884], [1.169, 1.383, 22.763], [4.556, 9.371, 20.471], [4.672, 8.104, 24.145], [10.124, 0.186, 20.788], [2.92, 9.398, 24.515], [8.17, 2.855, 24.142], [4.712, 8.656, 17.152], [6.598, 2.878, 20.232], [8.17, 4.112, 22.56], [6.425, 1.704, 24.57], [8.169, 8.105, 24.147], [9.918, 4.148, 24.517], [6.422, 0.268, 23.045], [10.311, 6.94, 17.302], [1.452, 2.282, 19.307], [6.467, 6.382, 18.743], [4.886, 3.892, 20.438], [1.23, 7.732, 19.086], [1.17, 2.856, 24.15], [3.047, 9.358, 16.227], [2.921, 5.518, 23.05], [9.915, 9.398, 24.518], [4.234, 10.107, 18.581], [8.264, 5.18, 18.73], [7.074, 5.79, 15.048], [8.384, 2.485, 12.515], [0.996, 1.54, 15.594], [3.3, 1.954, 16.69], [9.937, 5.303, 20.898], [0.479, 8.644, 15.363], [8.159, 9.641, 16.423], [2.132, 9.904, 13.814], [0.039, 4.88, 16.617], [7.972, 7.717, 19.086], [6.22, 1.784, 15.549], [0.577, 4.597, 13.168], [9.887, 2.628, 17.356], [8.252, 9.458, 20.311], [4.566, 4.012, 12.685], [8.786, 10.413, 18.385]]}, "structure_after_r2SCAN": {"cell_angstrom": [10.5, 10.5, 30.0], "elements": "O O O O O O O O O O Si O O Si O Si O Si Si Si O O Si O Si Si O O O O O O O O O Si Si Si Si O O O O Si Si Si Si O O O O O O Si O Si Si Si O Si Si O O O Si O O O O O O O O O Hf O O Hf O O O O Hf Hf O Hf Hf O O O O O O O Hf Hf Hf O O O Hf O O O O Hf O O O O O Hf Hf O O O O Hf O O O Hf Hf O O Hf Hf O O O Hf O Hf O O Hf Hf O Hf O Hf O O O Tl Tl O O O O Lu Tl Lu O Tl Lu O Lu O O", "tags": "1111110101100110011011001100011111101000000011001010110101000101010000002122121222221111211211111221122111122212122222112121221122222111112122111111111111111111", "positions_angstrom": [[2.562, 5.592, 12.917], [5.145, 6.632, 13.111], [9.189, 9.787, 11.126], [1.082, 0.531, 10.605], [9.96, 3.535, 14.769], [9.836, 5.22, 11.63], [4.453, 9.65, 7.188], [2.731, 2.828, 13.95], [8.537, 1.467, 6.739], [8.526, 7.256, 10.716], [4.055, 5.54, 12.409], [7.376, 3.233, 5.426], [0.946, 4.693, 7.428], [3.774, 2.658, 12.72], [5.831, 0.202, 11.06], [6.876, 3.673, 9.35], [5.668, 2.308, 6.951], [5.771, 0.276, 12.694], [1.489, 2.144, 10.776], [7.638, 4.477, 6.467], [7.552, 4.71, 10.398], [6.991, 2.122, 9.83], [7.037, 1.801, 6.212], [3.736, 7.984, 9.247], [2.39, 2.737, 15.55], [10.279, 10.247, 9.986], [4.227, 7.091, 6.84], [0.634, 2.072, 7.02], [2.06, 8.692, 7.322], [7.106, 0.608, 13.452], [3.027, 2.267, 11.35], [4.126, 5.862, 10.817], [9.083, 0.989, 15.407], [10.512, 6.123, 14.597], [10.001, 8.078, 12.902], [10.15, 5.696, 7.452], [8.791, 8.355, 11.861], [1.544, 3.213, 7.758], [5.978, 0.838, 9.599], [6.539, 0.26, 5.835], [0.088, 8.867, 9.154], [5.784, 6.479, 8.817], [7.687, 3.846, 7.965], [4.573, 2.698, 8.077], [5.829, 8.004, 12.505], [4.807, 7.026, 9.957], [0.469, 8.68, 7.572], [9.09, 5.178, 6.327], [5.666, 7.964, 10.921], [5.279, 3.87, 8.992], [5.099, 9.317, 13.123], [10.352, 9.984, 6.796], [0.574, 2.779, 11.906], [10.091, 2.189, 15.668], [9.738, 0.863, 8.927], [10.101, 7.688, 14.503], [5.798, 6.813, 7.21], [8.908, 5.698, 10.443], [4.536, 1.378, 9.033], [9.944, 0.983, 7.326], [3.575, 8.362, 7.658], [7.413, 8.247, 12.759], [6.461, 5.6, 6.381], [1.942, 4.204, 15.978], [6.073, 9.755, 7.051], [4.675, 1.397, 13.149], [9.519, 5.755, 8.945], [6.605, 8.215, 6.899], [3.15, 3.108, 7.417], [6.627, 10.364, 8.467], [1.504, 2.949, 9.345], [10.481, 7.232, 7.055], [4.943, 1.566, 22.546], [3.128, 5.137, 20.66], [1.441, 8.287, 23.935], [1.438, 9.541, 22.352], [6.221, 7.156, 16.705], [6.69, 5.702, 22.835], [4.273, 2.578, 19.441], [1.443, 6.815, 22.548], [6.689, 4.328, 24.305], [8.437, 9.543, 22.352], [10.19, 5.704, 22.835], [4.943, 3.035, 23.937], [6.591, 10.433, 20.684], [1.272, 4.111, 20.214], [10.404, 1.445, 18.789], [9.941, 2.998, 20.039], [8.44, 6.818, 22.545], [3.297, 7.349, 17.245], [3.13, 0.233, 20.652], [1.444, 4.29, 22.355], [5.446, 8.057, 19.021], [6.773, 5.628, 20.655], [10.084, 6.908, 19.071], [1.484, 9.382, 20.279], [3.246, 1.377, 18.355], [3.192, 1.888, 24.363], [3.19, 4.329, 24.314], [10.228, 8.306, 20.512], [8.367, 4.243, 20.224], [10.186, 1.889, 24.362], [3.192, 7.139, 24.363], [6.35, 10.023, 16.311], [8.68, 7.971, 15.204], [1.716, 8.626, 16.909], [4.933, 5.438, 18.743], [6.69, 9.579, 24.31], [8.441, 1.571, 22.537], [4.941, 6.818, 22.544], [1.476, 10.441, 18.304], [10.188, 0.453, 22.836], [3.178, 6.605, 19.106], [6.689, 7.137, 24.362], [10.19, 7.139, 24.361], [4.947, 9.542, 22.35], [4.938, 4.29, 22.354], [3.19, 0.453, 22.835], [3.275, 8.107, 20.492], [1.363, 5.375, 18.697], [1.44, 1.566, 22.552], [4.833, 9.553, 20.254], [4.942, 8.287, 23.935], [10.38, 0.371, 20.61], [3.191, 9.58, 24.304], [8.441, 3.037, 23.931], [4.933, 8.833, 16.942], [6.861, 3.088, 19.968], [8.441, 4.295, 22.349], [6.695, 1.886, 24.36], [8.44, 8.288, 23.936], [10.189, 4.331, 24.306], [6.693, 0.45, 22.834], [10.561, 7.106, 17.12], [1.689, 2.48, 19.096], [6.726, 6.572, 18.504], [5.154, 4.087, 20.225], [1.484, 7.917, 18.884], [1.441, 3.039, 23.939], [3.269, 9.521, 16.014], [3.192, 5.701, 22.84], [10.186, 9.58, 24.308], [4.443, 10.263, 18.379], [8.551, 5.358, 18.492], [7.287, 5.872, 14.84], [8.494, 2.423, 12.355], [1.148, 1.637, 15.578], [3.515, 2.111, 16.529], [10.198, 5.494, 20.696], [0.709, 8.713, 15.157], [8.372, 9.738, 16.316], [2.241, 10.024, 13.559], [0.132, 5.001, 16.494], [8.241, 7.907, 18.855], [6.426, 1.934, 15.484], [0.682, 4.606, 13.094], [9.985, 2.776, 17.221], [8.511, 9.626, 20.113], [4.665, 4.018, 12.611], [9.044, 10.587, 18.226]]}, "run_times": ["melt and quench of 2 cells with the learned potential PET-MAD, 64 runs (160 atoms): 1,968 to 5,215 s each on 4 vCPUs (AMD EPYC, Intel Xeon).", "r²SCAN relaxation, 125 runs (160 atoms): 128 to 1,288 s each on 16 vCPUs (AMD EPYC, Intel Xeon).", "HSE06 single point, 4 runs (160 atoms): 514 to 918 s each on 16 vCPUs (AMD EPYC, Intel Xeon)."]}